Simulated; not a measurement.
{"formula": "Mg2Al2Se5", "space_group": "P-3m1", "property": "point defect", "of": {"defect": "Al on Mg's site"}, "method": {"name": "r²SCAN+rVV10 supercell at one k-point, searched from several starting structures in PBEsol, corrected for its size, and set against HSE06's band edges", "program": "VASP 6.6.1, with our DFT code for the band edges and the permittivity, and pydefect 0.10.1 for the correction"}, "notes": ["Charges from +1 to −1 were calculated, in a supercell of 63 atoms whose images lie 10.2 Å apart. There, at one mean-value k-point, away from Γ, VASP relaxed ten defect structures with PBEsol, and then, with r²SCAN+rVV10, the best at each charge that the defect held. A relaxation stops, often at its first step in the second functional, once it is predicted to gain under 4 meV more in the first or 8 meV in the second, and that gain is counted. One that runs out of steps may have up to 50 meV left. The size correction (after Kumagai and Oba) uses a static permittivity of 7.3 to 10.5 by axis.", "Only the nearest neighbours are listed, so longer bonds may be left out.", "The remaining notes are on the crystal's structure and ground state.", "The gap in r²SCAN+rVV10 is typically 20 to 30% too narrow, by our tests."], "caution": "Some of these results are doubtful; see the notes after them.", "values": {"host_band_gap_eV": 2.13, "stable_charges": [1, 0], "further_charges_may_be_stable": true, "transition_levels": [{"charges": "+1/0", "above_valence_band_eV": null, "below_conduction_band_eV": null}], "formation_energy_with_fermi_level_at_valence_band_top_eV": {"+1": -1.37, "0": null}, "formation_energy_with_fermi_level_in_mid_gap_eV": -0.3, "growth_for_these_energies": {"favours_the_defect": "most", "chemical_potentials_from_elements_at_0_K_eV": {"Al": 0.0, "Mg": -1.24}, "in_equilibrium_with": ["the phases into which the crystal would decompose, in its place", "elemental Al", "solid MgSe from the Materials Project", "solid MgAl₂Se₄ (structure by analogy)"]}, "opposite_growth": {"chemical_potentials_from_elements_at_0_K_eV": {"Al": -2.46, "Mg": -2.88}, "in_equilibrium_with": ["the phases into which the crystal would decompose, in its place", "solid MgSe from the Materials Project", "solid MgAl₂Se₄ (structure by analogy)", "solid MgSe₂ from the Materials Project"], "adds_to_formation_energy_eV": 0.82}}, "structure": {"cell": {"a": 3.873, "c": 16.034}, "sites": [["Mg", "2d", "1/3", "2/3", 0.099], ["Al", "2d", "1/3", "2/3", 0.67], ["Se", "1a", 0, 0, 0], ["Se", "2d", "1/3", "2/3", 0.3956], ["Se", "2d", "1/3", "2/3", 0.8126]], "relaxed_in": "r²SCAN+rVV10", "starting_structure": "a calculated one from the Materials Project"}, "ground_state": {"method": "r²SCAN+rVV10", "program": "our DFT code", "energy_above_hull_meV_per_atom": 17, "magnetic_order": "none"}, "notes_on_the_results": {"notes": ["Aligned by the mean electrostatic potential, HSE06's valence-band top lies 0.30 eV below r²SCAN+rVV10's, and its conduction-band bottom 0.02 eV above r²SCAN+rVV10's, whose gap is 1.81 eV with the supercell's settings. Unless it is said below, a deep level stays put while those edges move, so its depth changes by that edge's shift.", "The level (+1/0) isn't settled: at a charge of 0, the search for a trapped electron found only one that has at most a quarter of its orbital on any one atom, and whose depth this method can't give. It isn't known whether the defect can turn negative.", "At a charge of +1, it has 6 Se at 2.55 to 2.61 Å, where Mg had 6 Se at 2.65 to 2.74 Å.", "These energies put the crystal 17 meV per atom above its competing phases of other formulas, which is within the functional's error, so it is taken as level with them, which narrows the chemical potentials' range or fixes them.", "At a charge of −1 the extra electrons spread widely from each of the search's usual starting structures that settled in PBEsol, whose conduction band lies too low. So four distorted starting structures were relaxed again at a k-point where that band lies 0.25 eV higher. None gave a settled structure with those electrons localised in the gap. A DX centre isn't ruled out.", "These further numbers aren't settled. At a charge of 0 the search for a trapped electron found one that is bound by 0.12 eV, but only 19% of it lies on its leading atom. The distortion that traps the electron costs 0.55 eV, so that its light would peak at 1.46 eV.", "These numbers aren't settled, and are only for information. With the Fermi level at the valence-band top, the formation energy came out at 0.73 eV or less at a charge of 0. A bound isn't a run's energy, but that of the next charge with a weakly bound carrier added.", "With the Fermi level less than 1.37 eV above the valence-band top its energy is below zero, so it would form until it had pushed the Fermi level back."], "on_the_method": {"known_error": "This sort of defect wasn't checked systematically, but donors' levels deeper than 0.1 eV were 0.4 eV from measured ones on average, and anion vacancies' 0.6 eV; formation energies were 0.5 eV off for Schottky and Frenkel pairs, nearly all in halides, and a like calculation of neutral oxygen vacancies was 0.8 eV off."}}, "run_times": {"this_property": ["Our DFT code, r²SCAN single point, 2 runs (9 atoms): 9 s (72 k-points) and 9 s (225 k-points) on 4 vCPUs (AMD EPYC).", "Our DFT code, r²SCAN single point with band energies, 2 runs (9 atoms, 72 k-points): 9 s (bands at 3 k-points) and 12 s (bands at 55 k-points) on 4 vCPUs (AMD EPYC).", "Our DFT code, HSE06 single point with band energies (9 atoms, 72 k-points, bands at 1 k-point): 37 s on 16 vCPUs (AMD EPYC).", "Our DFT code, r²SCAN single point with band energies (9 atoms, 144 k-points, bands at 4 k-points): 7 s on 4 vCPUs (AMD EPYC).", "Our DFT code, r²SCAN DFPT Γ-point phonons, permittivity and Born charges with their ground state (9 atoms, 98 k-points, 300-point k-mesh for the density and further k-points of its own for the field's response): 44 s on 16 vCPUs (AMD EPYC).", "pydefect, finite-size charge corrections, 13 runs: 3 to 6 s each on 4 vCPUs (AMD EPYC), summing to 55 s.", "Its runs, timed or not, include those on the perfect crystal, and any on an element, but not those behind its hull of competing phases."]}}